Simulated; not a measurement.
{"case": "Se in place of Si at the interface of WSi₂(110) on Si(001)", "method": "The results below are calculated by density functional theory, and not measured. Each follows the name of its functional. The learned potential PET-MAD relaxed 275 starting structures. From its lowest, undistorted sites and displacements of the best, r²SCAN in our DFT code (PAW, 500 eV, Gaussian smearing of 0.1 eV) relaxed 29 to 0.02 eV/Å on a shifted 3×2 k-mesh, and gave the listed sites' values on 6×4. The slab has a dipole correction. Its two ends are held, at the distance that PET-MAD's relaxation or else the clean cell gave, unless r²SCAN's stress across it was over 0.3 GPa and so reset that. HSE06, also in our DFT code, ran on the whole cell at r²SCAN's structures. Its value is its difference from r²SCAN on 3×2, added to r²SCAN's. Taking that on 2×1 instead moves the energies and shifts that are given by up to 0.03 eV. For 1 of HSE06's sites our DFT code warned that a state with a gap or unpaired electrons might lie lower, which wasn't pursued. Band edges are the bulk crystal's in the same functional, placed in the cell by the potential at its atoms. For the lower density, only each region's lowest site, and any undistorted rival of a distorted one, were relaxed again by r²SCAN in a wider cell, with spin where they had it and values on 2×3. The meshes leave a change of under about 0.03 eV between the densities unresolved. A site has spin only where a moment is given. Nothing has spin–orbit coupling.", "check_against_measurements": "This method failed its check against measurements: r²SCAN missed 14 segregation and partition energies at silicides and germanides by 0.46 eV (root mean square), against 0.28 eV for guessing zero, though nearly all of those rest on one study each and about half weren't at equilibrium. Its shifts at the lowest site missed 22 measured changes in the effective barrier, mostly at unknown densities of dopant, by 0.26 eV, against 0.29 eV for guessing no change, and had the right sign for only 11 of the 15 that were 0.1 eV or more. No measurement tested the segregation energy from the semiconductor's interior, which site is lowest, the barriers themselves, or any value in HSE06 or at the lower density.", "numerical_checks": "In 24 cases at contacts, r²SCAN single points in VASP came within 0.08 eV of our DFT code's for one segregation energy each and any shift, and a finer k-mesh moved those by up to 0.04 eV. A longer search found no lower site for that energy but for a form of Se in Si that only a dense sheet can take. A slab thinner by a fifth moved four dopants' energies at one contact by up to 0.07 eV from the semiconductor's interior and 0.13 eV from the metal's.", "limits": "This is one ordered interface at 0 K, with one dopant atom in each cell. It has no steps, dislocations, vacancies, clusters or second phases, which can dominate a real sample, and nothing tests whether so much of the dopant would dissolve.", "interface": "Calculated figures here are r²SCAN's, unless another method is named. WSi₂ (C11b, space group I4/mmm, with a = 3.21 and c = 7.80 Å before straining) is laid with its (110) face on Si(001), and its [1 −1 1] direction along the semiconductor's [1 1 0]. The semiconductor has r²SCAN's own lattice, and the contact is strained to fit it, by +2.3% along that direction and −1.9% across it, with a shear strain of 0.3%. This orientation was picked because it fits a small cell, and needn't be the one in which a real film grows. The Si ends in a plane of 6 Si, with 2 bonds between those atoms. The next plane has 1 Si, and the one over it 10 Si and 5 W. At the interface, 1 Si lies off the contact's own sites, and is counted with it. The bonds from the semiconductor to the contact, up to 1.2 times the sum of the covalent radii, are 6 Si–W of 2.44 to 2.66 Å and 4 Si–Si of 2.41 to 2.55 Å. The slab has 29 Å of the semiconductor under 16 Å of the contact. The contact's far face is held on the strained crystal's sites, and is bare. Hydrogen closes every bond of the semiconductor's far face. The learned potential PET-MAD searched over where each crystal ends and how the two lie, with single atoms of W and Si added or removed, and r²SCAN relaxed 10 of its lowest structures. The lowest of those was taken. Short anneals with that potential then found no lower arrangement of the same atoms. The search may have missed a lower structure, and kept only abrupt ones, so any mixing or further reaction of the two crystals is left out. The structure wasn't compared with a measured one.", "definitions": "The segregation energy is that of the cell with Se on the lowest site found at the interface, less that with it on the lowest found in one side's interior, both in place of Si. It is negative where the dopant prefers the interface, which reaches from about 3.6 Å under the boundary to 3.3 Å over it. The boundary is the height at which Si, below, meets WSi₂. The energies in sites count from that lowest site at the interface. Every cell is neutral and has one dopant, so in an interior too the dopants form a sheet. Its carriers can pass to the other side, 1 to 2 nm away, so that reference isn't a bulk crystal's at a set Fermi level. The shift is the doped cell's barrier for electrons less the clean cell's, from the electrostatic potential at the deep atoms of each side, so that it includes any band bending in the first 1 to 2 nm. The barrier for holes changes by as much the other way. A barrier lies between the Fermi level and a band edge of bulk Si, and is negative where the Fermi level is in that band. Se was also tried in place of W or as an interstitial, with DFT only where the potential put that near the lowest. Sites that replace different atoms are compared at the chemical potentials that the crystals Si and WSi₂ set.", "warnings": ["Some of these results are doubtful; see the notes after them."], "dopant_density_in_1e14_per_cm2": 1.12, "segregation_energy_eV": {"from the interior of Si": {"r2SCAN": -1.98, "HSE06": -2.02}, "from the interior of WSi₂": {"r2SCAN": -2.91, "HSE06": -2.8}}, "electron_barrier_shift_eV": {"r2SCAN": -0.08, "HSE06": -0.09}, "lowest_site_at_the_interface": {"relaxed_in": "r2SCAN", "place": "the first atomic layer of Si", "sort": "in place of Si", "height_over_the_boundary_A": -0.4, "neighbours": "2 Si at 2.41 Å and 1 W at 2.68 Å", "replaces_atom": 190}, "partition_energy_eV": {"inside WSi₂ less inside Si": {"r2SCAN": 0.92, "HSE06": 0.77}}, "barriers_eV": {"r2SCAN": {"clean": {"for electrons": 0.59, "for holes": 0.19}, "doped": {"for electrons": 0.51, "for holes": 0.27}}, "HSE06": {"clean": {"for electrons": 0.83, "for holes": 0.32}, "doped": {"for electrons": 0.74, "for holes": 0.41}}}, "at_a_lower_density_in_r2SCAN": {"dopant_density_in_1e14_per_cm2": 0.56, "segregation_energy_eV": {"from the interior of Si": -2.05, "from the interior of WSi₂": -2.84}, "electron_barrier_shift_eV": -0.04, "neighbours_at_the_interface": "2 Si at 2.40 to 2.41 Å and 1 W at 2.68 Å"}, "sites": [{"relaxed_in": "r2SCAN", "place": "the interior of Si", "sort": "in place of Si", "height_over_the_boundary_A": -13.7, "neighbours": "4 Si at 2.49 to 2.63 Å", "replaces_atom": 64, "counts_as_the_interface": false, "energy_eV": {"r2SCAN": 1.98, "HSE06": 2.02}, "raises_the_upper_ends_levels_against_the_lowers_by_eV": {"r2SCAN": 0.65}}, {"relaxed_in": "r2SCAN", "place": "the seventh atomic layer of Si", "sort": "in place of Si", "height_over_the_boundary_A": -8.3, "neighbours": "4 Si at 2.46 to 2.65 Å", "replaces_atom": 100, "counts_as_the_interface": false, "energy_eV": {"r2SCAN": 1.83}, "raises_the_upper_ends_levels_against_the_lowers_by_eV": {"r2SCAN": 0.56}}, {"relaxed_in": "r2SCAN", "place": "the third atomic layer of Si", "sort": "in place of Si", "height_over_the_boundary_A": -3.1, "neighbours": "3 Si at 2.42 to 2.47 Å", "replaces_atom": 141, "largest_move_of_another_atom_A": 0.8, "counts_as_the_interface": true, "energy_eV": {"r2SCAN": 0.56, "HSE06": 0.51}, "electron_barrier_shift_eV": {"r2SCAN": -0.38, "HSE06": -0.44}}, {"relaxed_in": "r2SCAN", "place": "the first atomic layer of Si", "sort": "in place of Si", "height_over_the_boundary_A": -0.4, "neighbours": "2 Si at 2.39 to 2.43 Å and 1 W at 2.72 Å", "replaces_atom": 125, "largest_move_of_another_atom_A": 1.7, "counts_as_the_interface": true, "energy_eV": {"r2SCAN": 0.14}, "electron_barrier_shift_eV": {"r2SCAN": -0.06}}, {"relaxed_in": "r2SCAN", "place": "the first atomic layer of Si", "sort": "in place of Si", "height_over_the_boundary_A": -0.4, "neighbours": "2 Si at 2.41 Å and 1 W at 2.68 Å", "replaces_atom": 190, "counts_as_the_interface": true, "energy_eV": {"r2SCAN": 0.0, "HSE06": 0.0}, "electron_barrier_shift_eV": {"r2SCAN": -0.08, "HSE06": -0.09}}, {"relaxed_in": "r2SCAN", "place": "the first atomic layer of Si", "sort": "in place of Si", "height_over_the_boundary_A": -0.3, "neighbours": "2 Si at 2.39 to 2.41 Å and 1 W at 2.74 Å", "replaces_atom": 190, "counts_as_the_interface": true, "energy_eV": {"r2SCAN": 0.01, "HSE06": 0.0}, "electron_barrier_shift_eV": {"r2SCAN": -0.1, "HSE06": -0.12}}, {"relaxed_in": "r2SCAN", "place": "the first atomic layer of WSi₂", "sort": "in place of Si", "height_over_the_boundary_A": 0.1, "neighbours": "2 Si at 2.39 to 2.41 Å and 1 W at 2.60 Å", "replaces_atom": 189, "moved_off_that_site_A": 0.6, "counts_as_the_interface": true, "energy_eV": {"r2SCAN": 0.27}, "electron_barrier_shift_eV": {"r2SCAN": 0.12}}, {"relaxed_in": "r2SCAN", "place": "the interior of WSi₂", "sort": "in place of Si", "height_over_the_boundary_A": 8.9, "neighbours": "5 W at 2.55 to 2.67 Å and 1 Si at 2.64 Å", "replaces_atom": 203, "counts_as_the_interface": false, "energy_eV": {"r2SCAN": 2.91, "HSE06": 2.8}}], "change_in_an_electrons_potential_energy": {"about": "In r²SCAN, with the dopant on that lowest site: the median over the other atoms in slices of 4 Å, against the deep atoms of Si.", "height_over_the_boundary_A": [-29, -26, -22, -18, -14, -10, -6, -2, 2, 6, 10, 15], "eV": [0.0, 0.0, 0.0, 0.0, 0.0, 0.0, -0.01, 0.01, 0.07, 0.08, 0.08, 0.08]}, "structures": {"about": "Cartesian positions in Å, both relaxed in r²SCAN. The doped one has the lowest site at the interface, and began from PET-MAD's relaxed structure. Atoms count from 1.", "cell": [[-7.6993, 0.0, 0.0], [-3.8496, -11.5489, 0.0], [0.0, 0.0, 58.7165]], "boundary_z": 36.51, "held_atoms": [1, 2, 9, 10, 17, 18, 25, 26, 33, 34, 41, 42, 49, 50, 51, 52, 53, 54, 55, 56, 57, 58, 59, 60, 196, 198, 199, 200, 201, 202, 208, 210, 211, 212, 213, 214, 220, 222, 223, 224, 225, 226, 232, 234, 235, 236, 237, 238, 244, 246, 247, 248, 249, 250], "clean": ["Si -3.859 -9.932 7.873", "Si -5.785 -1.885 9.159", "Si -9.632 -11.513 10.518", "Si -3.857 -3.852 11.878", "Si -3.856 -1.927 13.238", "Si -1.930 -5.773 14.601", "Si -1.929 -3.848 15.961", "Si -7.703 -7.699 17.323", "Si -3.859 -6.082 7.873", "Si -9.634 -9.584 9.159", "Si -9.632 -7.663 10.518", "Si -3.857 -0.002 11.878", "Si -7.705 -9.626 13.239", "Si -1.930 -1.924 14.600", "Si -1.929 0.001 15.960", "Si -7.703 -3.848 17.323", "Si -7.709 -9.932 7.874", "Si -1.935 -1.885 9.159", "Si -5.782 -11.513 10.518", "Si -7.707 -3.852 11.878", "Si -7.705 -1.927 13.238", "Si -5.780 -5.773 14.601", "Si -5.778 -3.848 15.961", "Si -3.853 -7.699 17.323", "Si -7.709 -6.082 7.873", "Si -5.784 -9.584 9.159", "Si -5.782 -7.664 10.518", "Si -0.007 -0.002 11.878", "Si -3.856 -9.626 13.239", "Si -5.780 -1.924 14.599", "Si -5.779 0.001 15.960", "Si -3.853 -3.848 17.323", "Si -7.709 -2.233 7.873", "Si -5.784 -5.735 9.158", "Si -5.783 -3.814 10.518", "Si -3.857 -7.701 11.878", "Si -3.856 -5.776 13.239", "Si -9.630 -9.623 14.600", "Si -9.628 -7.698 15.961", "Si -3.853 0.001 17.321", "Si -3.860 -2.232 7.873", "Si -1.935 -5.735 9.158", "Si -1.933 -3.814 10.518", "Si -7.707 -7.701 11.878", "Si -7.705 -5.776 13.239", "Si -5.780 -9.623 14.600", "Si -5.778 -7.698 15.961", "Si -0.004 0.000 17.322", "H -3.859 -11.405 7.671", "H -3.859 -9.365 6.501", "H -3.859 -5.514 6.500", "H -3.860 -7.555 7.669", "H -7.709 -9.366 6.501", "H -7.709 -11.405 7.672", "H -7.709 -7.556 7.669", "H -7.709 -5.515 6.500", "H -7.709 -3.706 7.670", "H -7.709 -1.666 6.500", "H -3.860 -1.665 6.500", "H -3.859 -3.705 7.670", "Si -7.701 -5.773 18.683", "Si -5.776 -9.625 20.045", "Si -5.774 -7.700 21.403", "Si -3.850 -11.547 22.775", "Si -3.846 -9.618 24.134", "Si -5.771 -1.928 25.496", "Si -9.614 -11.547 26.852", "Si -3.850 -3.865 28.211", "Si -7.701 -1.923 18.684", "Si -5.776 -5.773 20.045", "Si -5.775 -3.847 21.405", "Si -3.849 -7.701 22.763", "Si -3.850 -5.778 24.123", "Si -9.616 -9.620 25.493", "Si -9.612 -7.689 26.847", "Si -7.691 -11.539 28.219", "Si -3.852 -5.773 18.683", "Si -9.626 -9.625 20.045", "Si -9.624 -7.700 21.402", "Si -3.848 0.000 22.772", "Si -7.694 -9.620 24.129", "Si -1.924 -1.926 25.498", "Si -5.771 -11.540 26.851", "Si -7.697 -3.874 28.206", "Si -3.852 -1.922 18.684", "Si -1.926 -5.773 20.045", "Si -1.926 -3.848 21.406", "Si -7.699 -7.699 22.763", "Si -7.699 -5.773 24.119", "Si -5.772 -9.613 25.496", "Si -5.778 -7.687 26.862", "Si -3.843 -11.544 28.205", "Si -7.701 -9.625 18.683", "Si -1.927 -1.923 20.046", "Si -1.924 0.001 21.410", "Si -7.699 -3.845 22.766", "Si -7.698 -1.924 24.135", "Si -5.777 -5.778 25.481", "Si -5.772 -3.863 26.847", "Si -3.836 -7.678 28.200", "Si -3.852 -9.625 18.683", "Si -5.776 -1.921 20.046", "Si -9.624 -11.547 21.411", "Si -3.850 -3.849 22.768", "Si -3.847 -1.927 24.133", "Si -1.922 -5.775 25.478", "Si -1.925 -3.862 26.849", "Si -7.703 -7.688 28.235", "Si -3.843 -1.934 29.552", "Si -1.915 -5.759 30.998", "Si -1.865 -3.809 32.357", "Si -7.686 -7.743 33.698", "Si -7.615 -5.819 35.029", "Si -5.830 -9.978 36.377", "Si -7.712 -9.616 29.594", "Si -1.910 -1.951 30.899", "Si -1.946 -0.008 32.196", "Si -7.570 -3.871 33.666", "Si -7.629 -1.985 35.102", "Si -7.695 -1.941 29.536", "Si -5.743 -5.791 30.966", "Si -5.698 -3.829 32.271", "Si -3.848 -7.702 33.745", "Si -3.809 -5.706 35.059", "Si -9.666 -10.299 36.232", "Si -3.846 -9.600 29.543", "Si -5.777 -1.930 30.890", "Si -5.871 -0.021 32.250", "Si -3.818 -3.772 33.709", "Si -3.863 -1.732 34.974", "Si -9.541 -5.638 36.378", "Si -3.825 -5.777 29.597", "Si -9.660 -9.606 30.946", "Si -9.631 -7.699 32.352", "Si -7.743 -11.502 33.479", "Si -7.717 -9.713 34.992", "Si -2.394 -0.835 36.584", "Si -7.690 -5.770 29.617", "Si -5.753 -9.601 30.909", "Si -5.754 -7.723 32.338", "Si -0.096 -0.054 33.645", "Si -3.905 -9.700 35.030", "Si -5.749 -1.143 36.285", "Si -4.733 -11.378 38.535", "W -2.192 -2.159 38.755", "Si -6.703 -10.239 40.854", "Si -3.483 -9.100 38.624", "W -4.146 -0.997 40.884", "Si -8.623 -9.089 43.136", "Si -5.411 -7.937 40.877", "W -9.902 -11.409 43.165", "Si -7.344 -6.800 43.137", "Si -4.757 -2.187 38.504", "W -6.052 -4.476 38.666", "Si -6.702 -0.994 40.865", "Si -7.362 -11.358 38.553", "W -7.973 -3.323 40.913", "Si -4.770 -11.390 43.148", "Si -9.256 -10.248 40.815", "W -2.205 -2.167 43.164", "Si -3.492 -9.110 43.139", "Si -4.733 -6.825 38.533", "W -6.044 -9.110 38.731", "Si -6.699 -5.640 40.864", "Si -3.510 -4.477 38.669", "W -7.990 -7.931 40.917", "Si -8.619 -4.470 43.154", "Si -5.409 -3.320 40.867", "W -9.910 -6.786 43.174", "Si -7.334 -2.177 43.144", "Si -8.592 -4.513 38.668", "W -9.892 -6.735 38.684", "Si -2.860 -3.321 40.901", "Si -7.336 -2.198 38.634", "W -4.142 -5.634 40.918", "Si -4.769 -2.151 43.139", "Si -1.560 -0.989 40.881", "W -6.057 -4.475 43.172", "Si -7.344 -11.418 43.130", "Si -8.620 -9.021 38.434", "W -9.916 -11.390 38.593", "Si -2.854 -7.940 40.876", "Si -7.331 -6.887 38.595", "W -4.119 -10.256 40.919", "Si -4.773 -6.778 43.153", "Si -9.274 -5.647 40.875", "W -6.057 -9.100 43.171", "Si -3.493 -4.490 43.149", "Si -1.346 -3.157 36.653", "Si -5.716 -5.312 36.401", "Si -2.846 -7.933 45.414", "W -4.130 -10.253 45.430", "Si -4.769 -6.777 47.685", "Si -9.265 -5.645 45.417", "W -6.054 -9.098 47.687", "Si -6.692 -5.619 49.948", "Si -3.489 -4.489 47.685", "W -7.977 -7.943 49.948", "Si -8.617 -4.464 52.216", "Si -5.412 -3.338 49.948", "W -9.902 -6.788 52.216", "Si -7.337 -2.183 52.217", "Si -6.697 -10.242 45.411", "W -4.129 -1.014 45.426", "Si -8.618 -9.087 47.683", "Si -5.417 -7.956 45.415", "W -9.903 -11.408 47.685", "Si -2.842 -7.928 49.948", "Si -7.339 -6.800 47.684", "W -4.127 -10.253 49.948", "Si -4.767 -6.774 52.216", "Si -9.262 -5.647 49.948", "W -6.052 -9.098 52.216", "Si -3.488 -4.493 52.217", "Si -2.845 -3.311 45.418", "W -4.131 -5.633 45.433", "Si -4.768 -2.155 47.685", "Si -1.564 -1.023 45.417", "W -6.053 -4.477 47.687", "Si -6.692 -0.999 49.948", "Si -7.339 -11.420 47.685", "W -7.977 -3.323 49.948", "Si -4.767 -11.393 52.216", "Si -9.262 -10.267 49.948", "W -2.203 -2.168 52.216", "Si -3.488 -9.112 52.217", "Si -6.694 -1.000 45.411", "W -7.981 -3.321 45.428", "Si -4.769 -11.395 47.685", "Si -9.264 -10.264 45.411", "W -2.204 -2.167 47.687", "Si -6.692 -10.238 49.948", "Si -3.489 -9.110 47.686", "W -4.127 -1.014 49.948", "Si -8.617 -9.083 52.216", "Si -5.412 -7.957 49.948", "W -9.902 -11.408 52.216", "Si -7.337 -6.802 52.217", "Si -6.695 -5.622 45.413", "W -7.981 -7.943 45.430", "Si -8.618 -4.466 47.685", "Si -5.414 -3.333 45.413", "W -9.903 -6.788 47.688", "Si -2.842 -3.309 49.948", "Si -7.338 -2.179 47.685", "W -4.127 -5.633 49.948", "Si -4.767 -2.154 52.216", "Si -1.563 -1.028 49.948", "W -6.052 -4.478 52.216", "Si -7.337 -11.422 52.217"], "doped": ["Si -3.859 -9.932 7.817", "Si -5.785 -1.885 9.103", "Si -9.636 -11.512 10.462", "Si -3.862 -3.845 11.822", "Si -3.864 -1.919 13.182", "Si -1.939 -5.762 14.545", "Si -1.941 -3.835 15.905", "Si -7.716 -7.682 17.268", "Si -3.859 -6.082 7.817", "Si -9.634 -9.584 9.103", "Si -9.636 -7.662 10.462", "Si -3.862 0.005 11.822", "Si -7.713 -9.618 13.183", "Si -1.939 -1.912 14.543", "Si -1.941 0.014 15.904", "Si -7.716 -3.831 17.266", "Si -7.709 -9.932 7.818", "Si -1.935 -1.885 9.103", "Si -5.786 -11.512 10.462", "Si -7.712 -3.846 11.822", "Si -7.713 -1.919 13.182", "Si -5.789 -5.762 14.545", "Si -5.790 -3.835 15.905", "Si -3.866 -7.682 17.268", "Si -7.709 -6.082 7.817", "Si -5.784 -9.584 9.103", "Si -5.786 -7.662 10.462", "Si -0.012 0.005 11.822", "Si -3.863 -9.618 13.183", "Si -5.789 -1.912 14.543", "Si -5.791 0.014 15.904", "Si -3.866 -3.831 17.267", "Si -7.709 -2.233 7.817", "Si -5.784 -5.735 9.102", "Si -5.786 -3.813 10.462", "Si -3.862 -7.694 11.823", "Si -3.863 -5.769 13.183", "Si -9.639 -9.611 14.544", "Si -9.640 -7.685 15.906", "Si -3.866 0.018 17.265", "Si -3.860 -2.232 7.817", "Si -1.935 -5.735 9.102", "Si -1.937 -3.813 10.462", "Si -7.712 -7.694 11.822", "Si -7.713 -5.769 13.183", "Si -5.789 -9.611 14.544", "Si -5.790 -7.686 15.906", "Si -0.017 0.017 17.266", "H -3.859 -11.405 7.615", "H -3.859 -9.365 6.445", "H -3.859 -5.514 6.444", "H -3.860 -7.555 7.613", "H -7.709 -9.365 6.445", "H -7.709 -11.405 7.616", "H -7.709 -7.555 7.613", "H -7.709 -5.515 6.444", "H -7.709 -3.706 7.614", "H -7.709 -1.666 6.444", "H -3.860 -1.665 6.444", "H -3.859 -3.705 7.614", "Si -7.717 -5.754 18.627", "Si -5.793 -9.603 19.989", "Si -5.794 -7.674 21.345", "Si -3.870 -11.519 22.719", "Si -3.872 -9.588 24.074", "Si -5.795 -1.895 25.442", "Si -9.643 -11.505 26.786", "Si -3.880 -3.829 28.157", "Si -7.717 -1.905 18.628", "Si -5.793 -5.749 19.988", "Si -5.794 -3.823 21.350", "Si -3.871 -7.671 22.706", "Si -3.874 -5.749 24.068", "Si -9.642 -9.582 25.430", "Si -9.641 -7.655 26.793", "Si -7.727 -11.492 28.157", "Si -3.867 -5.754 18.627", "Si -9.643 -9.603 19.989", "Si -9.644 -7.675 21.346", "Si -3.869 0.027 22.717", "Si -7.718 -9.590 24.071", "Si -1.948 -1.892 25.447", "Si -5.799 -11.503 26.797", "Si -7.724 -3.836 28.155", "Si -3.868 -1.904 18.628", "Si -1.943 -5.750 19.988", "Si -1.945 -3.824 21.351", "Si -7.720 -7.670 22.705", "Si -7.723 -5.744 24.064", "Si -5.797 -9.581 25.437", "Si -5.806 -7.657 26.805", "Si -3.865 -11.500 28.146", "Si -7.717 -9.607 18.628", "Si -1.943 -1.901 19.990", "Si -1.944 0.024 21.354", "Si -7.720 -3.817 22.711", "Si -7.722 -1.895 24.081", "Si -5.802 -5.747 25.426", "Si -5.801 -3.831 26.793", "Si -3.867 -7.644 28.146", "Si -3.868 -9.607 18.628", "Si -5.793 -1.899 19.990", "Si -9.644 -11.524 21.355", "Si -3.871 -3.821 22.713", "Si -3.870 -1.898 24.079", "Si -1.947 -5.741 25.424", "Si -1.952 -3.828 26.797", "Si -7.731 -7.652 28.179", "Si -3.886 -1.885 29.483", "Si -1.950 -5.724 30.936", "Si -1.919 -3.739 32.232", "Si -7.704 -7.736 33.660", "Si -7.748 -5.739 34.870", "Si -5.866 -9.973 36.368", "Si -7.744 -9.574 29.544", "Si -1.951 -1.877 30.809", "Si -1.984 0.038 32.148", "Si -7.663 -3.784 33.558", "Si -7.689 -1.942 35.064", "Si -7.721 -1.895 29.475", "Si -5.776 -5.750 30.921", "Si -5.739 -3.785 32.227", "Si -3.883 -7.691 33.717", "Si -3.771 -5.645 34.942", "Si -9.700 -10.300 36.217", "Si -3.872 -9.562 29.496", "Si -5.808 -1.885 30.841", "Si -5.900 0.018 32.213", "Si -3.825 -3.703 33.627", "Si -3.884 -1.700 34.947", "Si -9.570 -5.646 36.380", "Si -3.862 -5.744 29.543", "Si -9.688 -9.567 30.905", "Si -9.660 -7.652 32.316", "Si -7.774 -11.469 33.451", "Si -7.750 -9.693 34.981", "Si -2.362 -0.853 36.542", "Si -7.719 -5.737 29.564", "Si -5.784 -9.561 30.857", "Si -5.779 -7.688 32.289", "Si -0.135 -0.013 33.596", "Si -3.941 -9.686 35.016", "Si -5.785 -1.139 36.249", "Si -4.726 -11.394 38.543", "W -2.189 -2.169 38.736", "Si -6.695 -10.253 40.849", "Si -3.477 -9.103 38.609", "W -4.139 -1.009 40.881", "Si -8.616 -9.097 43.135", "Si -5.399 -7.951 40.883", "W -9.894 -11.416 43.162", "Si -7.336 -6.808 43.139", "Si -4.766 -2.216 38.483", "W -6.040 -4.528 38.713", "Si -6.694 -1.006 40.856", "Si -7.354 -11.380 38.541", "W -7.969 -3.325 40.906", "Si -4.764 -11.398 43.143", "Si -9.248 -10.260 40.812", "W -2.198 -2.172 43.166", "Si -3.484 -9.119 43.139", "Si -4.753 -6.820 38.609", "W -6.031 -9.135 38.729", "Si -6.685 -5.642 40.870", "Si -3.505 -4.501 38.701", "W -7.979 -7.939 40.910", "Si -8.613 -4.476 43.152", "Si -5.405 -3.326 40.861", "W -9.899 -6.796 43.177", "Si -7.329 -2.180 43.144", "Si -8.587 -4.529 38.682", "W -9.894 -6.744 38.678", "Si -2.853 -3.326 40.902", "Si -7.312 -2.225 38.606", "W -4.121 -5.643 40.946", "Si -4.764 -2.159 43.138", "Si -1.553 -1.003 40.872", "W -6.054 -4.481 43.171", "Si -7.337 -11.427 43.127", "Si -8.605 -9.027 38.452", "W -9.906 -11.400 38.576", "Si -2.841 -7.950 40.877", "Si -7.295 -6.887 38.602", "W -4.109 -10.266 40.913", "Si -4.766 -6.788 43.161", "Si -9.263 -5.658 40.877", "W -6.052 -9.108 43.170", "Si -3.486 -4.495 43.154", "Si -1.318 -3.173 36.663", "Se -5.797 -5.044 36.094", "Si -2.841 -7.939 45.415", "W -4.125 -10.258 45.429", "Si -4.767 -6.779 47.685", "Si -9.260 -5.649 45.417", "W -6.051 -9.101 47.687", "Si -6.692 -5.619 49.948", "Si -3.487 -4.491 47.685", "W -7.977 -7.943 49.948", "Si -8.617 -4.464 52.216", "Si -5.412 -3.338 49.948", "W -9.902 -6.788 52.216", "Si -7.337 -2.183 52.217", "Si -6.692 -10.247 45.410", "W -4.124 -1.018 45.425", "Si -8.616 -9.089 47.683", "Si -5.412 -7.962 45.417", "W -9.901 -11.410 47.685", "Si -2.842 -7.928 49.948", "Si -7.337 -6.803 47.684", "W -4.127 -10.253 49.948", "Si -4.767 -6.774 52.216", "Si -9.262 -5.647 49.948", "W -6.052 -9.098 52.216", "Si -3.488 -4.493 52.217", "Si -2.840 -3.315 45.418", "W -4.127 -5.637 45.433", "Si -4.766 -2.158 47.685", "Si -1.559 -1.026 45.415", "W -6.051 -4.480 47.686", "Si -6.692 -0.999 49.948", "Si -7.336 -11.422 47.684", "W -7.977 -3.323 49.948", "Si -4.767 -11.393 52.216", "Si -9.262 -10.267 49.948", "W -2.203 -2.168 52.216", "Si -3.488 -9.112 52.217", "Si -6.689 -1.004 45.409", "W -7.976 -3.326 45.428", "Si -4.766 -11.398 47.685", "Si -9.259 -10.269 45.409", "W -2.202 -2.169 47.686", "Si -6.692 -10.238 49.948", "Si -3.486 -9.113 47.685", "W -4.127 -1.014 49.948", "Si -8.617 -9.083 52.216", "Si -5.412 -7.957 49.948", "W -9.902 -11.408 52.216", "Si -7.337 -6.802 52.217", "Si -6.692 -5.627 45.415", "W -7.976 -7.949 45.431", "Si -8.615 -4.468 47.684", "Si -5.410 -3.336 45.413", "W -9.901 -6.790 47.687", "Si -2.842 -3.309 49.948", "Si -7.335 -2.181 47.684", "W -4.127 -5.633 49.948", "Si -4.767 -2.154 52.216", "Si -1.563 -1.028 49.948", "W -6.052 -4.478 52.216", "Si -7.337 -11.422 52.217"]}, "notes_on_the_results": {"warnings": ["In r²SCAN a site about halfway to the interior of Si differs from the like site there by −0.16 eV, so that reference depends on its depth or its neighbours."]}, "run_times": ["r²SCAN relaxation in our DFT code, 33 runs (250 to 251 atoms): 332 to 846 s each on 16 vCPUs (AMD EPYC).", "search of the dopant's sites with the learned potential PET-MAD (250 atoms): 1,616 s on 16 vCPUs (AMD EPYC).", "r²SCAN single point in our DFT code, 17 runs (2 to 250 atoms): 3 to 878 s each on 16 vCPUs (AMD EPYC).", "r²SCAN single point in our DFT code, 12 runs (250 to 500 atoms): 261 to 722 s each on 32 vCPUs (AMD EPYC).", "HSE06 single point in our DFT code, 11 runs (250 atoms): 129 to 536 s each on 32 vCPUs (AMD EPYC).", "HSE06 single point in our DFT code (250 atoms): 229 s on 16 vCPUs (AMD EPYC).", "r²SCAN relaxation in our DFT code, 4 runs (500 atoms): 654 to 1,237 s each on 32 vCPUs (AMD EPYC).", "r²SCAN band edges of a bulk crystal in our DFT code, 2 runs (2 atoms): 5 s each on 16 vCPUs (AMD EPYC).", "HSE06 band edges of a bulk crystal in our DFT code (2 atoms): 7 s on 16 vCPUs (AMD EPYC)."]}